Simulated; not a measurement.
{"formula": "Na2ThUN4", "space_group": "P2/m", "property": "effective masses", "method": {"name": "r²SCAN without spin–orbit coupling or phonons, as the bare bands' conductivity masses, averaged over each edge's carriers at 300 K", "program": "The DFT code and BoltzTraP2 26.3.1"}, "notes": ["A carrier's mass is the harmonic mean over directions.", "The distance to the next band is the least at one k-point, among the states within 0.1 eV of the edge.", "In reality an actinide's 5f bands are much changed by spin–orbit coupling and by correlation, which are left out, so the figures for any edge that is made of them are only a rough guide.", "Coordinates of k are in the reciprocal axes of the conventional cell.", "The remaining notes are on the crystal's structure and ground state.", "In our tests against measurement, r²SCAN bound U₂N₃ too strongly, by 0.12 to 0.15 eV per atom, though it had UN's formation energy right.", "The gap in r²SCAN is typically 20 to 30% too narrow, by our tests.", "With spin–orbit coupling a gap in r²SCAN is usually too narrow, so it needn't be nearer the real one than the gap without."], "caution": "Some of these results are doubtful; see the notes after them.", "values": {"electron_mass_mₑ": 5.9, "electron_masses_by_direction_mₑ": {"along b": 3.7, "at 18° from c": 5.8, "at 18° from the normal to the bc plane": 16}, "electron_density_of_states_mass_mₑ": 6.2, "effective_density_of_conduction_states_at_300_K_per_cm3": 3.9e+20, "conduction_bottom_at": "zone-boundary point k = (0.5, 0, −0.5)", "distance_to_the_next_conduction_band_eV": 0.26, "hole_mass_mₑ": 1.2, "hole_masses_by_direction_mₑ": {"at 15° from c": 0.53, "along b": 2.0, "at 15° from the normal to the bc plane": 6.4}, "hole_density_of_states_mass_mₑ": 1.8, "effective_density_of_valence_states_at_300_K_per_cm3": 6e+19, "valence_top_at": "zone-boundary point k = (0.5, 0, 0)", "distance_to_the_next_valence_band_eV": 0.48}, "structure": {"cell": {"a": 5.995, "b": 3.605, "c": 6.207, "beta": 110.2}, "sites": [["Na", "1a", 0, 0, 0], ["Na", "1f", 0, 0.5, 0.5], ["Th", "1e", 0.5, 0.5, 0], ["U", "1g", 0.5, 0, 0.5], ["N", "2m", 0.3174, 0, 0.7366], ["N", "2n", 0.3122, 0.5, 0.2887]], "relaxed_in": "r²SCAN", "starting_structure": "a calculated one from the Alexandria database"}, "ground_state": {"method": "r²SCAN", "program": "dft", "energy_above_hull_meV_per_atom": 0, "magnetic_order": "none"}, "notes_on_the_results": {"notes": ["HSE06 puts the conduction bottom at zone-boundary point k = (0.5, 0.5, 0), so the electrons' masses may differ from these."], "on_the_method": {"known_error": "We have no test on bands as narrow as its electrons', whose masses depend strongly on the functional, and whose real carriers often hop as small polarons."}}, "run_times": {"this_property": ["r²SCAN single point with band energies (8 atoms, 80 k-points, bands at 113 k-points): 12 s on 4 vCPUs (Intel Xeon).", "r²SCAN single point with band energies, 4 runs (8 atoms, 80 k-points): from 6 s (bands at 320 k-points) to 24 s (bands at 293 k-points) on 16 vCPUs (Intel Xeon), summing to 48 s.", "BoltzTraP2, band interpolation and Boltzmann transport (8 atoms, 5 bands, 628 irreducible k-points): 9 s on 4 vCPUs (AMD EPYC).", "Together these used 14 vCPU-minutes."]}}